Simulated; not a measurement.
{"formula": "La3RhPd", "space_group": "P-1", "property": "relaxed structure and formation energy", "method": {"name": "r²SCAN", "program": "dft", "known_error": "On alloys and other crystals with few anions or none in our tests, it missed measured formation enthalpies by 0.05 eV per atom and volumes by 1.5% on average. Its competing phases and elements may have used any of our builds. Put on one zero, their energies agreed within 0.13 meV per atom in nine of ten, but about one magnetic run in fifty ended in another state."}, "notes": ["The hull is built from a list of measured and predicted phases of these elements, in the same method. Most of those were relaxed by a learned potential and then loosely by DFT, which in a few left the potential's cell as it was.", "In our tests the cohesive energies of 22 transition metals missed by 0.4 eV per atom on average, and a compound carries its elements' errors in proportion.", "The states at the Fermi level are averaged over about 0.1 eV.", "A label such as La1 counts that element's sites, in the structure's order.", "The formation energy is relative to double hcp La, fcc Rh and fcc Pd (ferromagnetic in r²SCAN, unlike the real metal; the moments lower that metal by about 10 meV per Pd atom)."], "structure": {"cell": {"a": 6.243, "b": 6.786, "c": 7.818, "alpha": 77.3, "beta": 88.02, "gamma": 64.22}, "sites": [["La", "2i", 0.0839, 0.1663, 0.1427], ["La", "2i", 0.2552, 0.1766, 0.6469], ["La", "2i", 0.4486, 0.5074, 0.2333], ["Rh", "2i", 0.4009, 0.8554, 0.9519], ["Pd", "2i", 0.2254, 0.8236, 0.4731]], "relaxed_in": "r²SCAN", "before_relaxation": {"source": "a calculated one from the Alexandria database", "space_group": "P-1", "cell": {"a": 6.296, "b": 6.675, "c": 7.728, "alpha": 78.73, "beta": 89.05, "gamma": 64.33}, "sites": [["La", "2i", 0.0655, 0.1672, 0.1541], ["La", "2i", 0.2655, 0.1915, 0.6521], ["La", "2i", 0.4156, 0.5013, 0.2324], ["Rh", "2i", 0.3992, 0.8573, 0.9616], ["Pd", "2i", 0.2035, 0.7974, 0.4901]]}}, "values": {"formation_energy_eV_per_atom": -0.658, "energy_above_hull_meV_per_atom": 49, "cohesive_energy_eV_per_atom": 4.92, "band_gap_eV": 0.0, "states_at_fermi_level_per_eV_per_atom": 0.89, "unenhanced_sommerfeld_coefficient_mJ_per_K2_per_mol_of_atoms": 2.11, "density_g_per_cm3": 7.16, "volume_Å3_per_atom": 29.02, "magnetic_order": "none", "dimensions_of_bonding": 3, "is_polar": false, "nearest_neighbours_Å": {"La–Rh": 2.72, "Pd–Pd": 2.89}, "neighbours": {"La1": "3 Rh (1 at 2.85, 1 at 3.21 and 1 at 3.22 Å), 2 Pd at 2.93 and 3.51 Å and 10 La at 3.76 to 4.26 Å", "La2": "1 Rh at 2.72 Å, 3 Pd (1 at 3.07, 1 at 3.18 and 1 at 3.34 Å) and 9 La at 3.65 to 4.15 Å [1 more Rh at 3.77 Å]", "La3": "2 Rh at 2.77 and 2.92 Å, 2 Pd at 2.92 and 3.01 Å and 10 La at 3.65 to 4.21 Å", "Rh": "6 La at 2.72 to 3.22 Å and 1 Rh at 2.96 Å", "Pd": "1 Pd at 2.89 Å and 7 La at 2.92 to 3.51 Å"}, "lowest_mixture_of_other_formulas": [{"formula": "LaPd", "space_group": "Cmcm", "share_of_atoms": 0.4, "formation_energy_eV_per_atom": -0.844, "structure_is_from": "the Materials Project"}, {"formula": "La7Rh3", "space_group": "P6_3mc", "share_of_atoms": 0.333, "formation_energy_eV_per_atom": -0.572, "structure_is_from": "the Materials Project"}, {"formula": "La5Rh3", "space_group": "P-1", "share_of_atoms": 0.267, "formation_energy_eV_per_atom": -0.67, "structure_is_from": "Alexandria"}], "energy_above_that_mixture_meV_per_atom": 49}, "notes_on_the_results": {"notes": ["DFT reaches this structure both by itself and after a learned potential has taken the relaxation's first steps. No distortion of lower symmetry was looked for, except any that an order of spins or orbitals brings, so the crystal may be unstable against one.", "Another structure of this formula, one from Alexandria in space group P2_1/c, lies 20 meV per atom below the crystal. That structure has a formation energy of −0.678 eV per atom and 28.5 Å³ per atom, and is listed with 20 atoms in its primitive cell. On its own mesh of k-points, that structure's gap is zero in r²SCAN.", "No lower state came from starting with parallel or opposed spins."]}, "run_times": {"relaxation_and_ground_state": ["The learned potential PET-MAD, first guess at the structure, which DFT may not use (10 atoms): 15 s on 4 vCPUs (AMD EPYC).", "r²SCAN single point, 2 runs (10 atoms, spin-polarised): 84 s (48 k-points) and 91 s (40 k-points) on 4 vCPUs (Intel Xeon).", "r²SCAN single point, 19 runs (10 atoms): from 11 s (120 k-points, light settings) to 1.8 min (120 k-points, spin-polarised, light settings) on 16 vCPUs, summing to 13 min.", "r²SCAN relaxation, 2 runs (10 atoms, 6 steps): 16 s (60 k-points) and 22 s (144 k-points) on 16 vCPUs (AMD EPYC).", "r²SCAN single point with band energies (10 atoms, 180 k-points, bands at 480 k-points): 50 s on 16 vCPUs (Intel Xeon).", "Together these used 4.2 vCPU-hours."]}}